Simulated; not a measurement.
{"material": "amorphous P₀.₇Ti₀.₃O₂.₃₅ on 4H-SiC", "family": "amorphous insulators on GaN and silicon carbide", "design": {"channel": "4H-SiC", "host": "P", "guest": "Ti", "share": 0.3, "nitrogen": 0}, "what": "one periodic stack of amorphous P₀.₇Ti₀.₃O₂.₃₅ and 4H-SiC(0001), with two interfaces", "formula": "Ti9C120H24O85P22Si120", "method": "Quenched from the melt with the learned potential PET-MAD, and partly relaxed in r²SCAN with the channel's inner planes held. The barriers use this stack's line-up, HSE06 edges for the channel, and dielectric-dependent PBE0 edges for the vibrating glass. The channel is two mirrored halves, whose backs are capped with hydrogen and face each other across a gap.", "check_against_measurements": {"summary": "Barriers for holes were compared with 18 photoemission values from three groups, mostly of simple oxides on GaN. A change of insulator within one group's values was 0.63 eV off, against 1.03 eV for predicting no change, but among the metal oxides alone it was hardly better than predicting no change. Barriers for electrons failed the same check (1.6 eV off, no better than no change), and oxynitrides, the interface's own dipole and the other properties are unchecked.", "properties": {"barrier for holes": {"bar": "missed, with an error in a change of 0.63 eV, where 0.5 was allowed and predicting no change gives 1.03", "least_change_taken_as_resolved": "0.65 eV"}}, "failed": {"barrier for electrons": "an error in a change of 1.63 eV, against a bar of 0.50 and 1.60 for predicting no change"}}, "known_limit": "Against 12 measured cases on GaN and SiC, ten of this method's conduction edges were within about 0.8 eV, as often high as low. MgO's was about 3 eV too low, and that of an oxide of Al and Ti 1.5 eV too high. So a change in the barrier for electrons between insulators was no better than predicting none.", "caveats": ["By our own rule, a cell is partly crystallised if its cations' strongest Bragg peak is over half a perfect crystal's. Glassy ones have 0.15 to 0.4 of it, and some lie between.", "The hybrid's gaps of these glasses can miss those of real films by about 2 eV either way. Silica's is 9.9 eV against a measured 8.9 (Afanas'ev and Stesmans, 2000), and MgO's barriers on GaN are 2.3 eV for holes and 0.1 for electrons, against a measured 1.2 and 2.8 (Supardan and colleagues, 2019)."], "quench_ps": 14.1, "partly_crystallised": false, "strongest_bragg_peak_of_the_cations": 0.326, "barriers_ev": {"electrons": 1.936, "holes": 1.117}, "r2scan_gap_at_one_k_point_ev": 0.915, "largest_force_left_ev_angstrom": 0.137, "structure_from_learned_potential": {"lattice_angstrom": [[9.228, 5.328, 0.0], [-9.228, 5.328, 0.0], [0.0, 0.0, 48.769]], "sites_fractional": [["Si", 0.0051, 0.5026, 0.5608], ["Si", 0.1642, 0.8327, 0.5621], ["Si", 0.0017, 0.9995, 0.5615], ["Si", 0.1736, 0.3328, 0.5629], ["Si", 0.3306, 0.6711, 0.5622], ["Si", 0.3285, 0.165, 0.5593], ["Si", 0.5015, 0.5017, 0.5593], ["Si", 0.6664, 0.8282, 0.5628], ["Si", 0.5032, 0.0131, 0.5636], ["Si", 0.6673, 0.3354, 0.5601], ["Si", 0.8306, 0.6661, 0.56], ["Si", 0.8399, 0.175, 0.5633], ["C", 0.167, 0.6702, 0.548], ["C", 0.3327, 0.9985, 0.5493], ["C", 0.1637, 0.1658, 0.5476], ["C", 0.3348, 0.5045, 0.5495], ["C", 0.5026, 0.8399, 0.5519], ["C", 0.499, 0.3332, 0.548], ["C", 0.6666, 0.6675, 0.547], ["C", 0.8324, 0.0007, 0.5513], ["C", 0.6705, 0.1698, 0.5492], ["C", 0.8353, 0.5008, 0.549], ["C", 0.9991, 0.8323, 0.5488], ["C", 0.0064, 0.3358, 0.5495], ["Si", 0.1668, 0.6674, 0.5099], ["Si", 0.3332, 0.9989, 0.5103], ["Si", 0.1656, 0.1665, 0.5097], ["Si", 0.3329, 0.5008, 0.5104], ["Si", 0.5006, 0.835, 0.5112], ["Si", 0.4998, 0.3333, 0.5096], ["Si", 0.6666, 0.6672, 0.5092], ["Si", 0.8329, 0.0002, 0.5111], ["Si", 0.6672, 0.1666, 0.5103], ["Si", 0.8338, 0.5001, 0.51], ["Si", 0.0002, 0.8332, 0.51], ["Si", 0.0014, 0.3335, 0.5106], ["C", 0.1667, 0.5, 0.4975], ["C", 0.3333, 0.8333, 0.4975], ["C", 0.1667, 1.0, 0.4975], ["C", 0.3333, 0.3333, 0.4975], ["C", 0.5, 0.6667, 0.4975], ["C", 0.5, 0.1667, 0.4975], ["C", 0.6667, 0.5, 0.4975], ["C", 0.8333, 0.8333, 0.4975], ["C", 0.6667, 1.0, 0.4975], ["C", 0.8333, 0.3333, 0.4975], ["C", 0.0, 0.6667, 0.4975], ["C", 0.0, 0.1667, 0.4975], ["Si", 0.1667, 0.5, 0.4587], ["Si", 0.3333, 0.8333, 0.4587], ["Si", 0.1667, 1.0, 0.4587], ["Si", 0.3333, 0.3333, 0.4587], ["Si", 0.5, 0.6667, 0.4587], ["Si", 0.5, 0.1667, 0.4587], ["Si", 0.6667, 0.5, 0.4587], ["Si", 0.8333, 0.8333, 0.4587], ["Si", 0.6667, 1.0, 0.4587], ["Si", 0.8333, 0.3333, 0.4587], ["Si", 0.0, 0.6667, 0.4587], ["Si", 0.0, 0.1667, 0.4587], ["C", 0.1667, 0.6667, 0.4457], ["C", 0.3333, 0.0, 0.4457], ["C", 0.1667, 0.1667, 0.4457], ["C", 0.3333, 0.5, 0.4457], ["C", 0.5, 0.8333, 0.4457], ["C", 0.5, 0.3333, 0.4457], ["C", 0.6667, 0.6667, 0.4457], ["C", 0.8333, 0.0, 0.4457], ["C", 0.6667, 0.1667, 0.4457], ["C", 0.8333, 0.5, 0.4457], ["C", 0.0, 0.8333, 0.4457], ["C", 0.0, 0.3333, 0.4457], ["Si", 0.1667, 0.6667, 0.407], ["Si", 0.3333, 0.0, 0.407], ["Si", 0.1667, 0.1667, 0.407], ["Si", 0.3333, 0.5, 0.407], ["Si", 0.5, 0.8333, 0.407], ["Si", 0.5, 0.3333, 0.407], ["Si", 0.6667, 0.6667, 0.407], ["Si", 0.8333, 0.0, 0.407], ["Si", 0.6667, 0.1667, 0.407], ["Si", 0.8333, 0.5, 0.407], ["Si", 0.0, 0.8333, 0.407], ["Si", 0.0, 0.3333, 0.407], ["C", 1.0, 0.5, 0.3942], ["C", 0.1667, 0.8333, 0.3942], ["C", 0.0, 0.0, 0.3942], ["C", 0.1667, 0.3333, 0.3942], ["C", 0.3333, 0.6667, 0.3942], ["C", 0.3333, 0.1667, 0.3942], ["C", 0.5, 0.5, 0.3942], ["C", 0.6667, 0.8333, 0.3942], ["C", 0.5, 1.0, 0.3942], ["C", 0.6667, 0.3333, 0.3942], ["C", 0.8333, 0.6667, 0.3942], ["C", 0.8333, 0.1667, 0.3942], ["Si", 1.0, 0.5, 0.3554], ["Si", 0.1667, 0.8333, 0.3554], ["Si", 0.0, 0.0, 0.3554], ["Si", 0.1667, 0.3333, 0.3554], ["Si", 0.3333, 0.6667, 0.3554], ["Si", 0.3333, 0.1667, 0.3554], ["Si", 0.5, 0.5, 0.3554], ["Si", 0.6667, 0.8333, 0.3554], ["Si", 0.5, 1.0, 0.3554], ["Si", 0.6667, 0.3333, 0.3554], ["Si", 0.8333, 0.6667, 0.3554], ["Si", 0.8333, 0.1667, 0.3554], ["C", 0.1667, 0.6667, 0.3425], ["C", 0.3333, 0.0, 0.3425], ["C", 0.1667, 0.1667, 0.3425], ["C", 0.3333, 0.5, 0.3425], ["C", 0.5, 0.8333, 0.3425], ["C", 0.5, 0.3333, 0.3425], ["C", 0.6667, 0.6667, 0.3425], ["C", 0.8333, 0.0, 0.3425], ["C", 0.6667, 0.1667, 0.3425], ["C", 0.8333, 0.5, 0.3425], ["C", 0.0, 0.8333, 0.3425], ["C", 0.0, 0.3333, 0.3425], ["H", 0.1667, 0.6667, 0.3205], ["H", 0.3333, 0.0, 0.3205], ["H", 0.1667, 0.1667, 0.3205], ["H", 0.3333, 0.5, 0.3205], ["H", 0.5, 0.8333, 0.3205], ["H", 0.5, 0.3333, 0.3205], ["H", 0.6667, 0.6667, 0.3205], ["H", 0.8333, 0.0, 0.3205], ["H", 0.6667, 0.1667, 0.3205], ["H", 0.8333, 0.5, 0.3205], ["H", 0.0, 0.8333, 0.3205], ["H", 0.0, 0.3333, 0.3205], ["Si", 0.0027, 0.4998, 0.0006], ["Si", 0.1648, 0.8363, 0.0004], ["Si", 0.0015, 0.9985, 0.0008], ["Si", 0.1669, 0.3362, 0.0014], ["Si", 0.3417, 0.677, 0.9978], ["Si", 0.338, 0.1709, 0.0011], ["Si", 0.4996, 0.4966, 0.9999], ["Si", 0.6666, 0.8386, 0.9996], ["Si", 0.5001, 0.001, 1.0], ["Si", 0.6628, 0.335, 0.0], ["Si", 0.8388, 0.6733, 1.0], ["Si", 0.8375, 0.1715, 0.0013], ["C", 0.169, 0.6692, 0.0114], ["C", 0.3332, 0.0014, 0.0127], ["C", 0.168, 0.1685, 0.0123], ["C", 0.3354, 0.5042, 0.0115], ["C", 0.5026, 0.8372, 0.0138], ["C", 0.5013, 0.3352, 0.0148], ["C", 0.6675, 0.6685, 0.0111], ["C", 0.836, 0.003, 0.0124], ["C", 0.6686, 0.1701, 0.0121], ["C", 0.8346, 0.5019, 0.0114], ["C", 0.0009, 0.8351, 0.0147], ["C", 0.0019, 0.3359, 0.0147], ["Si", 0.1675, 0.6673, 0.0511], ["Si", 0.3332, 1.0, 0.0516], ["Si", 0.1669, 0.1669, 0.0517], ["Si", 0.334, 0.5013, 0.0511], ["Si", 0.5002, 0.8337, 0.0517], ["Si", 0.5003, 0.3336, 0.0525], ["Si", 0.6666, 0.667, 0.051], ["Si", 0.8335, 0.0003, 0.0516], ["Si", 0.6668, 0.1672, 0.0515], ["Si", 0.8335, 0.5004, 0.0513], ["Si", 0.0001, 0.8335, 0.0524], ["Si", 0.0003, 0.3338, 0.0526], ["C", 0.1667, 0.5, 0.0644], ["C", 0.3333, 0.8333, 0.0644], ["C", 0.1667, 1.0, 0.0644], ["C", 0.3333, 0.3333, 0.0644], ["C", 0.5, 0.6667, 0.0644], ["C", 0.5, 0.1667, 0.0644], ["C", 0.6667, 0.5, 0.0644], ["C", 0.8333, 0.8333, 0.0644], ["C", 0.6667, 1.0, 0.0644], ["C", 0.8333, 0.3333, 0.0644], ["C", 0.0, 0.6667, 0.0644], ["C", 0.0, 0.1667, 0.0644], ["Si", 0.1667, 0.5, 0.1033], ["Si", 0.3333, 0.8333, 0.1033], ["Si", 0.1667, 1.0, 0.1033], ["Si", 0.3333, 0.3333, 0.1033], ["Si", 0.5, 0.6667, 0.1033], ["Si", 0.5, 0.1667, 0.1033], ["Si", 0.6667, 0.5, 0.1033], ["Si", 0.8333, 0.8333, 0.1033], ["Si", 0.6667, 1.0, 0.1033], ["Si", 0.8333, 0.3333, 0.1033], ["Si", 0.0, 0.6667, 0.1033], ["Si", 0.0, 0.1667, 0.1033], ["C", 0.1667, 0.6667, 0.1162], ["C", 0.3333, 0.0, 0.1162], ["C", 0.1667, 0.1667, 0.1162], ["C", 0.3333, 0.5, 0.1162], ["C", 0.5, 0.8333, 0.1162], ["C", 0.5, 0.3333, 0.1162], ["C", 0.6667, 0.6667, 0.1162], ["C", 0.8333, 0.0, 0.1162], ["C", 0.6667, 0.1667, 0.1162], ["C", 0.8333, 0.5, 0.1162], ["C", 0.0, 0.8333, 0.1162], ["C", 0.0, 0.3333, 0.1162], ["Si", 0.1667, 0.6667, 0.1549], ["Si", 0.3333, 0.0, 0.1549], ["Si", 0.1667, 0.1667, 0.1549], ["Si", 0.3333, 0.5, 0.1549], ["Si", 0.5, 0.8333, 0.1549], ["Si", 0.5, 0.3333, 0.1549], ["Si", 0.6667, 0.6667, 0.1549], ["Si", 0.8333, 0.0, 0.1549], ["Si", 0.6667, 0.1667, 0.1549], ["Si", 0.8333, 0.5, 0.1549], ["Si", 0.0, 0.8333, 0.1549], ["Si", 0.0, 0.3333, 0.1549], ["C", 1.0, 0.5, 0.1677], ["C", 0.1667, 0.8333, 0.1677], ["C", 0.0, 0.0, 0.1677], ["C", 0.1667, 0.3333, 0.1677], ["C", 0.3333, 0.6667, 0.1677], ["C", 0.3333, 0.1667, 0.1677], ["C", 0.5, 0.5, 0.1677], ["C", 0.6667, 0.8333, 0.1677], ["C", 0.5, 1.0, 0.1677], ["C", 0.6667, 0.3333, 0.1677], ["C", 0.8333, 0.6667, 0.1677], ["C", 0.8333, 0.1667, 0.1677], ["Si", 1.0, 0.5, 0.2065], ["Si", 0.1667, 0.8333, 0.2065], ["Si", 0.0, 0.0, 0.2065], ["Si", 0.1667, 0.3333, 0.2065], ["Si", 0.3333, 0.6667, 0.2065], ["Si", 0.3333, 0.1667, 0.2065], ["Si", 0.5, 0.5, 0.2065], ["Si", 0.6667, 0.8333, 0.2065], ["Si", 0.5, 1.0, 0.2065], ["Si", 0.6667, 0.3333, 0.2065], ["Si", 0.8333, 0.6667, 0.2065], ["Si", 0.8333, 0.1667, 0.2065], ["C", 0.1667, 0.6667, 0.2194], ["C", 0.3333, 0.0, 0.2194], ["C", 0.1667, 0.1667, 0.2194], ["C", 0.3333, 0.5, 0.2194], ["C", 0.5, 0.8333, 0.2194], ["C", 0.5, 0.3333, 0.2194], ["C", 0.6667, 0.6667, 0.2194], ["C", 0.8333, 0.0, 0.2194], ["C", 0.6667, 0.1667, 0.2194], ["C", 0.8333, 0.5, 0.2194], ["C", 0.0, 0.8333, 0.2194], ["C", 0.0, 0.3333, 0.2194], ["H", 0.1667, 0.6667, 0.2414], ["H", 0.3333, 0.0, 0.2414], ["H", 0.1667, 0.1667, 0.2414], ["H", 0.3333, 0.5, 0.2414], ["H", 0.5, 0.8333, 0.2414], ["H", 0.5, 0.3333, 0.2414], ["H", 0.6667, 0.6667, 0.2414], ["H", 0.8333, 0.0, 0.2414], ["H", 0.6667, 0.1667, 0.2414], ["H", 0.8333, 0.5, 0.2414], ["H", 0.0, 0.8333, 0.2414], ["H", 0.0, 0.3333, 0.2414], ["O", 0.1322, 0.9057, 0.8454], ["Ti", 0.3136, 0.2769, 0.6202], ["Ti", 0.9985, 0.7379, 0.8203], ["O", 0.1031, 0.63, 0.8332], ["Ti", 0.3773, 0.7606, 0.7367], ["O", 0.5105, 0.0617, 0.5975], ["O", 0.8217, 0.4506, 0.715], ["O", 0.0096, 0.3296, 0.925], ["O", 0.5721, 0.3909, 0.8286], ["O", 0.4079, 0.7387, 0.7004], ["O", 0.2034, 0.3263, 0.5954], ["P", 0.0925, 0.7993, 0.7549], ["O", 0.3272, 0.1799, 0.8437], ["O", 0.7384, 0.8219, 0.892], ["O", 0.8023, 0.657, 0.5937], ["P", 0.7985, 0.9591, 0.8735], ["P", 0.4176, 0.3305, 0.8256], ["O", 0.4946, 0.5466, 0.6975], ["O", 0.8672, 0.1985, 0.9672], ["O", 0.0444, 0.3682, 0.8474], ["O", 0.2304, 0.3855, 0.8879], ["O", 0.3087, 0.6825, 0.5951], ["O", 0.8484, 0.6331, 0.8349], ["O", 0.4831, 0.3125, 0.9232], ["O", 0.0514, 0.5159, 0.8832], ["P", 0.3402, 0.4905, 0.8683], ["O", 0.8523, 0.0508, 0.635], ["O", 0.3675, 0.7065, 0.9653], ["O", 0.0792, 0.0981, 0.829], ["O", 0.9195, 0.8713, 0.6456], ["O", 0.9288, 0.8715, 0.8037], ["O", 0.9305, 0.0934, 0.8842], ["O", 0.8486, 0.0682, 0.8079], ["P", 0.1978, 0.0456, 0.8298], ["O", 0.4981, 0.7417, 0.9154], ["O", 0.1233, 0.9508, 0.7529], ["O", 0.0074, 0.8459, 0.9232], ["O", 0.9796, 0.2229, 0.7179], ["O", 0.9973, 0.3817, 0.759], ["O", 0.6571, 0.6157, 0.6372], ["P", 0.9164, 0.9887, 0.8183], ["O", 0.5012, 0.5907, 0.8781], ["O", 0.7778, 0.8665, 0.7423], ["P", 0.9755, 0.2393, 0.7526], ["P", 0.2212, 0.4677, 0.6546], ["O", 0.2323, 0.476, 0.6869], ["O", 0.1405, 0.3331, 0.9674], ["O", 0.3303, 0.5663, 0.7353], ["O", 0.0018, 0.9746, 0.9673], ["O", 0.8889, 0.6704, 0.6814], ["O", 0.241, 0.0295, 0.8011], ["O", 0.665, 0.8578, 0.9663], ["Ti", 0.2405, 0.1537, 0.7695], ["O", 0.3581, 0.4262, 0.8416], ["O", 0.7938, 0.2377, 0.8882], ["P", 0.8641, 0.1293, 0.6968], ["O", 0.6862, 0.2076, 0.6351], ["O", 0.4906, 0.462, 0.9667], ["O", 0.0695, 0.3524, 0.6455], ["O", 0.8317, 0.9054, 0.8469], ["P", 0.3812, 0.5776, 0.7044], ["O", 0.4774, 0.2431, 0.6311], ["P", 0.0037, 0.8397, 0.9527], ["Ti", 0.5294, 0.8692, 0.9454], ["O", 0.6739, 0.8398, 0.6642], ["O", 0.9683, 0.5569, 0.6421], ["O", 0.0039, 0.4703, 0.9665], ["O", 0.8083, 0.1138, 0.7574], ["O", 0.0104, 0.9854, 0.5946], ["O", 0.1292, 0.8113, 0.6502], ["O", 0.2258, 0.7865, 0.7443], ["Ti", 0.8734, 0.2281, 0.6343], ["O", 0.6628, 0.333, 0.594], ["O", 0.3601, 0.1923, 0.9678], ["O", 0.6379, 0.0268, 0.9194], ["O", 0.8692, 0.7016, 0.9666], ["O", 0.5158, 0.1005, 0.8819], ["O", 0.9734, 0.7183, 0.7307], ["P", 0.005, 0.3332, 0.955], ["O", 0.7187, 0.0277, 0.7117], ["O", 0.5574, 0.8995, 0.7505], ["O", 0.6711, 0.9891, 0.8694], ["O", 0.1508, 0.8248, 0.5967], ["P", 0.1127, 0.5337, 0.8539], ["O", 0.6592, 0.783, 0.5963], ["Ti", 0.9901, 0.3084, 0.885], ["O", 0.0344, 0.7118, 0.7804], ["P", 0.9237, 0.5997, 0.7088], ["O", 0.0222, 0.5188, 0.5942], ["O", 0.8576, 0.208, 0.5961], ["O", 0.1816, 0.1195, 0.6391], ["P", 0.0158, 0.6703, 0.6642], ["O", 0.5231, 0.5108, 0.5933], ["P", 0.4934, 0.3269, 0.9525], ["Ti", 0.1535, 0.6597, 0.6161], ["O", 0.0775, 0.1891, 0.7616], ["O", 0.3165, 0.1596, 0.592], ["P", 0.642, 0.0943, 0.891], ["O", 0.3408, 0.3065, 0.7985], ["O", 0.0728, 0.632, 0.6916], ["O", 0.4994, 0.9972, 0.967], ["O", 0.2467, 0.6156, 0.6452], ["P", 0.6611, 0.643, 0.6082], ["P", 0.7189, 0.9633, 0.7425], ["P", 0.8247, 0.9323, 0.6571], ["O", 0.1399, 0.8399, 0.9669], ["P", 0.5937, 0.6836, 0.9045], ["O", 0.3317, 0.4291, 0.644], ["P", 0.5779, 0.2083, 0.6153], ["Ti", 0.084, 0.9438, 0.6243], ["O", 0.3663, 0.2121, 0.7467], ["O", 0.92, 0.0316, 0.6831], ["O", 0.8388, 0.212, 0.675], ["O", 0.2866, 0.5964, 0.8576], ["O", 0.6442, 0.6095, 0.9223], ["O", 0.6346, 0.3349, 0.9666]]}, "structure_after_r2scan": {"lattice_angstrom": [[9.228, 5.328, 0.0], [-9.228, 5.328, 0.0], [0.0, 0.0, 48.769]], "sites_fractional": [["Si", 0.0051, 0.5014, 0.5612], ["Si", 0.1646, 0.8329, 0.5624], ["Si", 0.9998, 0.997, 0.5621], ["Si", 0.1717, 0.3296, 0.5638], ["Si", 0.3327, 0.6708, 0.5618], ["Si", 0.3289, 0.1652, 0.5588], ["Si", 0.5014, 0.5006, 0.5595], ["Si", 0.6658, 0.8277, 0.5628], ["Si", 0.5007, 0.0102, 0.5631], ["Si", 0.6649, 0.332, 0.561], ["Si", 0.83, 0.6654, 0.5605], ["Si", 0.8388, 0.1749, 0.5644], ["C", 0.1673, 0.6694, 0.5482], ["C", 0.3317, 0.9978, 0.5488], ["C", 0.1621, 0.1637, 0.5478], ["C", 0.3338, 0.5021, 0.5498], ["C", 0.5029, 0.8392, 0.5513], ["C", 0.4997, 0.3332, 0.5479], ["C", 0.6666, 0.6669, 0.5471], ["C", 0.832, 0.0006, 0.5517], ["C", 0.6694, 0.1684, 0.5494], ["C", 0.834, 0.4991, 0.5498], ["C", 0.9986, 0.8308, 0.5489], ["C", 0.0056, 0.3346, 0.5499], ["Si", 0.1667, 0.6673, 0.51], ["Si", 0.3328, 0.9986, 0.5102], ["Si", 0.1649, 0.166, 0.5099], ["Si", 0.3325, 0.5, 0.5106], ["Si", 0.5009, 0.8351, 0.5111], ["Si", 0.5001, 0.3333, 0.5096], ["Si", 0.6668, 0.6671, 0.5094], ["Si", 0.8329, 0.0004, 0.5114], ["Si", 0.6673, 0.1665, 0.5106], ["Si", 0.8335, 0.4996, 0.5104], ["Si", 0.0001, 0.8329, 0.5102], ["Si", 0.0014, 0.3332, 0.5109], ["C", 0.1667, 0.5, 0.4975], ["C", 0.3333, 0.8333, 0.4975], ["C", 0.1667, 1.0, 0.4975], ["C", 0.3333, 0.3333, 0.4975], ["C", 0.5, 0.6667, 0.4975], ["C", 0.5, 0.1667, 0.4975], ["C", 0.6667, 0.5, 0.4975], ["C", 0.8333, 0.8333, 0.4975], ["C", 0.6667, 1.0, 0.4975], ["C", 0.8333, 0.3333, 0.4975], ["C", 0.0, 0.6667, 0.4975], ["C", 0.0, 0.1667, 0.4975], ["Si", 0.1667, 0.5, 0.4587], ["Si", 0.3333, 0.8333, 0.4587], ["Si", 0.1667, 1.0, 0.4587], ["Si", 0.3333, 0.3333, 0.4587], ["Si", 0.5, 0.6667, 0.4587], ["Si", 0.5, 0.1667, 0.4587], ["Si", 0.6667, 0.5, 0.4587], ["Si", 0.8333, 0.8333, 0.4587], ["Si", 0.6667, 1.0, 0.4587], ["Si", 0.8333, 0.3333, 0.4587], ["Si", 0.0, 0.6667, 0.4587], ["Si", 0.0, 0.1667, 0.4587], ["C", 0.1667, 0.6667, 0.4457], ["C", 0.3333, 0.0, 0.4457], ["C", 0.1667, 0.1667, 0.4457], ["C", 0.3333, 0.5, 0.4457], ["C", 0.5, 0.8333, 0.4457], ["C", 0.5, 0.3333, 0.4457], ["C", 0.6667, 0.6667, 0.4457], ["C", 0.8333, 0.0, 0.4457], ["C", 0.6667, 0.1667, 0.4457], ["C", 0.8333, 0.5, 0.4457], ["C", 0.0, 0.8333, 0.4457], ["C", 0.0, 0.3333, 0.4457], ["Si", 0.1667, 0.6667, 0.407], ["Si", 0.3333, 0.0, 0.407], ["Si", 0.1667, 0.1667, 0.407], ["Si", 0.3333, 0.5, 0.407], ["Si", 0.5, 0.8333, 0.407], ["Si", 0.5, 0.3333, 0.407], ["Si", 0.6667, 0.6667, 0.407], ["Si", 0.8333, 0.0, 0.407], ["Si", 0.6667, 0.1667, 0.407], ["Si", 0.8333, 0.5, 0.407], ["Si", 0.0, 0.8333, 0.407], ["Si", 0.0, 0.3333, 0.407], ["C", 1.0, 0.5, 0.3942], ["C", 0.1667, 0.8333, 0.3942], ["C", 0.0, 0.0, 0.3942], ["C", 0.1667, 0.3333, 0.3942], ["C", 0.3333, 0.6667, 0.3942], ["C", 0.3333, 0.1667, 0.3942], ["C", 0.5, 0.5, 0.3942], ["C", 0.6667, 0.8333, 0.3942], ["C", 0.5, 1.0, 0.3942], ["C", 0.6667, 0.3333, 0.3942], ["C", 0.8333, 0.6667, 0.3942], ["C", 0.8333, 0.1667, 0.3942], ["Si", 1.0, 0.5, 0.3554], ["Si", 0.1667, 0.8333, 0.3554], ["Si", 0.0, 0.0, 0.3554], ["Si", 0.1667, 0.3333, 0.3554], ["Si", 0.3333, 0.6667, 0.3554], ["Si", 0.3333, 0.1667, 0.3554], ["Si", 0.5, 0.5, 0.3554], ["Si", 0.6667, 0.8333, 0.3554], ["Si", 0.5, 1.0, 0.3554], ["Si", 0.6667, 0.3333, 0.3554], ["Si", 0.8333, 0.6667, 0.3554], ["Si", 0.8333, 0.1667, 0.3554], ["C", 0.1667, 0.6667, 0.3425], ["C", 0.3333, 0.0, 0.3425], ["C", 0.1667, 0.1667, 0.3425], ["C", 0.3333, 0.5, 0.3425], ["C", 0.5, 0.8333, 0.3425], ["C", 0.5, 0.3333, 0.3425], ["C", 0.6667, 0.6667, 0.3425], ["C", 0.8333, 0.0, 0.3425], ["C", 0.6667, 0.1667, 0.3425], ["C", 0.8333, 0.5, 0.3425], ["C", 0.0, 0.8333, 0.3425], ["C", 0.0, 0.3333, 0.3425], ["H", 0.1667, 0.6667, 0.3205], ["H", 0.3333, 0.0, 0.3205], ["H", 0.1667, 0.1667, 0.3205], ["H", 0.3333, 0.5, 0.3205], ["H", 0.5, 0.8333, 0.3205], ["H", 0.5, 0.3333, 0.3205], ["H", 0.6667, 0.6667, 0.3205], ["H", 0.8333, 0.0, 0.3205], ["H", 0.6667, 0.1667, 0.3205], ["H", 0.8333, 0.5, 0.3205], ["H", 0.0, 0.8333, 0.3205], ["H", 0.0, 0.3333, 0.3205], ["Si", 1.0, 0.4963, 0.0001], ["Si", 0.1625, 0.8334, 0.0002], ["Si", 0.9991, 0.9958, 0.0007], ["Si", 0.1641, 0.3331, 0.001], ["Si", 0.3377, 0.6728, 0.9983], ["Si", 0.3353, 0.1673, 0.0012], ["Si", 0.4964, 0.493, 0.9998], ["Si", 0.6635, 0.8344, 0.9993], ["Si", 0.4979, 0.9973, 0.9996], ["Si", 0.6604, 0.332, 1.0], ["Si", 0.8363, 0.6704, 0.9999], ["Si", 0.8347, 0.1682, 0.001], ["C", 0.1657, 0.6662, 0.0114], ["C", 0.3313, 0.9983, 0.0126], ["C", 0.1658, 0.1661, 0.0122], ["C", 0.3327, 0.5008, 0.0116], ["C", 0.5004, 0.8342, 0.0139], ["C", 0.499, 0.3324, 0.0148], ["C", 0.6649, 0.6651, 0.0111], ["C", 0.8334, 0.9999, 0.0122], ["C", 0.6662, 0.1672, 0.0119], ["C", 0.8326, 0.4993, 0.0112], ["C", 0.9989, 0.8326, 0.0147], ["C", 0.9995, 0.333, 0.0145], ["Si", 0.1667, 0.6666, 0.051], ["Si", 0.3329, 0.9993, 0.0514], ["Si", 0.1664, 0.1664, 0.0515], ["Si", 0.3335, 0.5006, 0.051], ["Si", 0.5, 0.8333, 0.0516], ["Si", 0.5, 0.3332, 0.0523], ["Si", 0.666, 0.6663, 0.0509], ["Si", 0.833, 0.9998, 0.0514], ["Si", 0.6664, 0.1666, 0.0512], ["Si", 0.8332, 0.4998, 0.051], ["Si", 0.9998, 0.8332, 0.0523], ["Si", 0.9999, 0.3334, 0.0523], ["C", 0.1667, 0.5, 0.0644], ["C", 0.3333, 0.8333, 0.0644], ["C", 0.1667, 1.0, 0.0644], ["C", 0.3333, 0.3333, 0.0644], ["C", 0.5, 0.6667, 0.0644], ["C", 0.5, 0.1667, 0.0644], ["C", 0.6667, 0.5, 0.0644], ["C", 0.8333, 0.8333, 0.0644], ["C", 0.6667, 1.0, 0.0644], ["C", 0.8333, 0.3333, 0.0644], ["C", 0.0, 0.6667, 0.0644], ["C", 0.0, 0.1667, 0.0644], ["Si", 0.1667, 0.5, 0.1033], ["Si", 0.3333, 0.8333, 0.1033], ["Si", 0.1667, 1.0, 0.1033], ["Si", 0.3333, 0.3333, 0.1033], ["Si", 0.5, 0.6667, 0.1033], ["Si", 0.5, 0.1667, 0.1033], ["Si", 0.6667, 0.5, 0.1033], ["Si", 0.8333, 0.8333, 0.1033], ["Si", 0.6667, 1.0, 0.1033], ["Si", 0.8333, 0.3333, 0.1033], ["Si", 0.0, 0.6667, 0.1033], ["Si", 0.0, 0.1667, 0.1033], ["C", 0.1667, 0.6667, 0.1162], ["C", 0.3333, 0.0, 0.1162], ["C", 0.1667, 0.1667, 0.1162], ["C", 0.3333, 0.5, 0.1162], ["C", 0.5, 0.8333, 0.1162], ["C", 0.5, 0.3333, 0.1162], ["C", 0.6667, 0.6667, 0.1162], ["C", 0.8333, 0.0, 0.1162], ["C", 0.6667, 0.1667, 0.1162], ["C", 0.8333, 0.5, 0.1162], ["C", 0.0, 0.8333, 0.1162], ["C", 0.0, 0.3333, 0.1162], ["Si", 0.1667, 0.6667, 0.1549], ["Si", 0.3333, 0.0, 0.1549], ["Si", 0.1667, 0.1667, 0.1549], ["Si", 0.3333, 0.5, 0.1549], ["Si", 0.5, 0.8333, 0.1549], ["Si", 0.5, 0.3333, 0.1549], ["Si", 0.6667, 0.6667, 0.1549], ["Si", 0.8333, 0.0, 0.1549], ["Si", 0.6667, 0.1667, 0.1549], ["Si", 0.8333, 0.5, 0.1549], ["Si", 0.0, 0.8333, 0.1549], ["Si", 0.0, 0.3333, 0.1549], ["C", 1.0, 0.5, 0.1677], ["C", 0.1667, 0.8333, 0.1677], ["C", 0.0, 0.0, 0.1677], ["C", 0.1667, 0.3333, 0.1677], ["C", 0.3333, 0.6667, 0.1677], ["C", 0.3333, 0.1667, 0.1677], ["C", 0.5, 0.5, 0.1677], ["C", 0.6667, 0.8333, 0.1677], ["C", 0.5, 1.0, 0.1677], ["C", 0.6667, 0.3333, 0.1677], ["C", 0.8333, 0.6667, 0.1677], ["C", 0.8333, 0.1667, 0.1677], ["Si", 1.0, 0.5, 0.2065], ["Si", 0.1667, 0.8333, 0.2065], ["Si", 0.0, 0.0, 0.2065], ["Si", 0.1667, 0.3333, 0.2065], ["Si", 0.3333, 0.6667, 0.2065], ["Si", 0.3333, 0.1667, 0.2065], ["Si", 0.5, 0.5, 0.2065], ["Si", 0.6667, 0.8333, 0.2065], ["Si", 0.5, 1.0, 0.2065], ["Si", 0.6667, 0.3333, 0.2065], ["Si", 0.8333, 0.6667, 0.2065], ["Si", 0.8333, 0.1667, 0.2065], ["C", 0.1667, 0.6667, 0.2194], ["C", 0.3333, 0.0, 0.2194], ["C", 0.1667, 0.1667, 0.2194], ["C", 0.3333, 0.5, 0.2194], ["C", 0.5, 0.8333, 0.2194], ["C", 0.5, 0.3333, 0.2194], ["C", 0.6667, 0.6667, 0.2194], ["C", 0.8333, 0.0, 0.2194], ["C", 0.6667, 0.1667, 0.2194], ["C", 0.8333, 0.5, 0.2194], ["C", 0.0, 0.8333, 0.2194], ["C", 0.0, 0.3333, 0.2194], ["H", 0.1667, 0.6667, 0.2414], ["H", 0.3333, 0.0, 0.2414], ["H", 0.1667, 0.1667, 0.2414], ["H", 0.3333, 0.5, 0.2414], ["H", 0.5, 0.8333, 0.2414], ["H", 0.5, 0.3333, 0.2414], ["H", 0.6667, 0.6667, 0.2414], ["H", 0.8333, 0.0, 0.2414], ["H", 0.6667, 0.1667, 0.2414], ["H", 0.8333, 0.5, 0.2414], ["H", 0.0, 0.8333, 0.2414], ["H", 0.0, 0.3333, 0.2414], ["O", 0.07, 0.825, 0.8421], ["Ti", 0.295, 0.2487, 0.6213], ["Ti", 0.9475, 0.6482, 0.8175], ["O", 0.0885, 0.5739, 0.8273], ["Ti", 0.3573, 0.7511, 0.7383], ["O", 0.4977, 0.0508, 0.5967], ["O", 0.7943, 0.4013, 0.7197], ["O", 0.0018, 0.3187, 0.9243], ["O", 0.5104, 0.2603, 0.8243], ["O", 0.3907, 0.7362, 0.7016], ["O", 0.1939, 0.315, 0.5964], ["P", 0.0469, 0.7521, 0.7526], ["O", 0.2506, 0.1001, 0.8437], ["O", 0.71, 0.7982, 0.8928], ["O", 0.8029, 0.6597, 0.5944], ["P", 0.7688, 0.9238, 0.8718], ["P", 0.3679, 0.2444, 0.826], ["O", 0.5056, 0.5663, 0.6974], ["O", 0.8628, 0.1931, 0.9669], ["O", 0.0181, 0.3119, 0.8451], ["O", 0.2095, 0.3437, 0.887], ["O", 0.3211, 0.6878, 0.5949], ["O", 0.8127, 0.5214, 0.8332], ["O", 0.4757, 0.3023, 0.9233], ["O", 0.0469, 0.4811, 0.8783], ["P", 0.3251, 0.4416, 0.8675], ["O", 0.8467, 0.0519, 0.6362], ["O", 0.358, 0.6979, 0.9658], ["O", 0.0118, 0.0097, 0.8218], ["O", 0.8986, 0.8614, 0.6486], ["O", 0.849, 0.7592, 0.8051], ["O", 0.9085, 0.0566, 0.8803], ["O", 0.7686, 0.9526, 0.801], ["P", 0.1355, 0.9665, 0.827], ["O", 0.4736, 0.7114, 0.917], ["O", 0.0601, 0.897, 0.7531], ["O", 0.0018, 0.8402, 0.9231], ["O", 0.9561, 0.2144, 0.719], ["O", 0.0007, 0.37, 0.7618], ["O", 0.6537, 0.6168, 0.6374], ["P", 0.8453, 0.8903, 0.8148], ["O", 0.4762, 0.5601, 0.8793], ["O", 0.7488, 0.8602, 0.7426], ["P", 0.9578, 0.223, 0.7538], ["P", 0.2139, 0.4427, 0.6563], ["O", 0.2369, 0.4707, 0.688], ["O", 0.136, 0.3282, 0.967], ["O", 0.3337, 0.5656, 0.736], ["O", 0.9994, 0.9712, 0.9671], ["O", 0.8281, 0.5809, 0.6789], ["O", 0.1985, 0.9627, 0.7994], ["O", 0.6578, 0.8473, 0.966], ["Ti", 0.1924, 0.0994, 0.7704], ["O", 0.3707, 0.369, 0.8459], ["O", 0.781, 0.2099, 0.8876], ["P", 0.8375, 0.1204, 0.6984], ["O", 0.6631, 0.1756, 0.6352], ["O", 0.4822, 0.4534, 0.9668], ["O", 0.064, 0.3182, 0.6499], ["O", 0.781, 0.8467, 0.8463], ["P", 0.3839, 0.583, 0.705], ["O", 0.4661, 0.2291, 0.6316], ["P", 0.0007, 0.8362, 0.9526], ["Ti", 0.5178, 0.8537, 0.9454], ["O", 0.6492, 0.8399, 0.6621], ["O", 0.8968, 0.4439, 0.6425], ["O", 0.9999, 0.4645, 0.966], ["O", 0.787, 0.1116, 0.7591], ["O", 1.0, 0.9737, 0.5953], ["O", 0.0474, 0.712, 0.6441], ["O", 0.1958, 0.7625, 0.7438], ["Ti", 0.8638, 0.231, 0.6362], ["O", 0.6536, 0.3223, 0.5949], ["O", 0.3567, 0.1851, 0.9679], ["O", 0.6209, 0.0004, 0.918], ["O", 0.8664, 0.6984, 0.9666], ["O", 0.5018, 0.0833, 0.8818], ["O", 0.9506, 0.6818, 0.7246], ["P", 0.0002, 0.3269, 0.9543], ["O", 0.6923, 0.0254, 0.7135], ["O", 0.5316, 0.8975, 0.7524], ["O", 0.6475, 0.9631, 0.8677], ["O", 0.153, 0.8227, 0.5969], ["P", 0.0976, 0.4799, 0.8487], ["O", 0.6564, 0.7825, 0.5963], ["Ti", 0.975, 0.2735, 0.8839], ["O", 0.9838, 0.647, 0.7755], ["P", 0.886, 0.5412, 0.7076], ["O", 0.0285, 0.5205, 0.5947], ["O", 0.8551, 0.2108, 0.5969], ["O", 0.1733, 0.0763, 0.6383], ["P", 0.9476, 0.5724, 0.6608], ["O", 0.5244, 0.511, 0.5933], ["P", 0.488, 0.32, 0.9526], ["Ti", 0.1664, 0.6567, 0.6153], ["O", 0.043, 0.1513, 0.7613], ["O", 0.3206, 0.1627, 0.5913], ["P", 0.6256, 0.0707, 0.8897], ["O", 0.283, 0.2451, 0.801], ["O", 0.0241, 0.5602, 0.6882], ["O", 0.4963, 0.989, 0.9667], ["O", 0.2244, 0.5825, 0.6442], ["P", 0.6579, 0.6432, 0.6084], ["P", 0.6938, 0.9596, 0.7445], ["P", 0.8039, 0.9287, 0.6578], ["O", 0.1369, 0.8364, 0.9667], ["P", 0.5696, 0.656, 0.9053], ["O", 0.3266, 0.4078, 0.6452], ["P", 0.5655, 0.1933, 0.6155], ["Ti", 0.0479, 0.9046, 0.6248], ["O", 0.3196, 0.1535, 0.748], ["O", 0.889, 0.0177, 0.6851], ["O", 0.817, 0.2044, 0.6761], ["O", 0.2697, 0.5324, 0.8507], ["O", 0.6298, 0.589, 0.9225], ["O", 0.6307, 0.3313, 0.9665]]}, "definitions": "The barrier for holes is the channel's valence edge less the insulator's, and that for electrons is the insulator's conduction edge less the channel's. By our own rule, the glass's valence edge passes over one filled level for every 20 anions, which in oxides usually puts it 0.2 to 0.7 eV under the highest, and with nitrogen can put it further. Its conduction edge passes over up to as many empty levels that are spread over fewer than ten atoms.", "run_times": ["r²SCAN and HSE06 on the channel's crystal (8 atoms): 8 s on 16 vCPUs (Intel Xeon).", "melt, quench and vibrations of the glass with PET-MAD, 6 runs (107 atoms): 1,302 to 2,799 s each on 4 vCPUs (AMD EPYC, Intel Xeon).", "r²SCAN relaxation of the glass in the DFT code, 6 runs (107 atoms): 359 to 962 s each on 16 vCPUs (AMD EPYC).", "levels of the glass in the DFT code, once with HSE06 and twice with dielectric-dependent PBE0, 6 runs (107 atoms): 219 to 554 s each on 16 vCPUs (AMD EPYC, Intel Xeon).", "melt and quench of the insulator on the channel with PET-MAD, 10 runs (284 atoms): 1,293 to 3,192 s each on 16 vCPUs (AMD EPYC).", "r²SCAN relaxation of the stack in the DFT code, 10 runs (380 atoms): 332 to 825 s each on 16 vCPUs (AMD EPYC, Intel Xeon)."]}